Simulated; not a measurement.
{"formula": "Bi2FeTiO6", "space_group": "C2/c", "property": "magnetic ordering temperature, exchange couplings and magnons", "method": {"name": "r²SCAN+U (U = 2.5 eV on Fe and 1.4 eV on Ti) fit to collinear orders' energies, with a classical Monte Carlo", "program": "The DFT code and UppASD 6.0.2", "known_error": "On oxides and fluorides with a U it was mostly too low, and came within a quarter of the measured ordering temperature for 7 of 9 in our first test but only 1 of 11 in a second, where it gave 0.1 to 2 times the measured one, and it was far too high for a ferromagnetic iodide."}, "notes": ["These values belong to the calculated collinear order, which may well not be the real one, and another order would have others.", "The couplings are from the energies of collinear orders, with the relaxed crystal held. 15 runs were made, in cells of up to 40 atoms. The k-meshes have 16 to 32 points.", "The model leaves out anisotropy, which can hold a collinear order against a small gain.", "The Curie–Weiss temperature is much rougher than an ordering temperature, and can have the wrong sign where couplings compete.", "A coupling's neighbours are the number of such pairs that an atom of its first site has, on average.", "With the same couplings, quantum spins S would have mean-field and Curie–Weiss temperatures (S + 1)/S times as large as these classical ones.", "With a U the couplings and magnons may still be too strong. Classical spins order too low, which can hide that in the temperature.", "The values leave out spin–orbit coupling.", "The remaining notes are on the crystal's structure and ground state.", "In our tests on oxides, the gap in r²SCAN with a U missed measured ones by 0.5 eV on average, and was about as often too wide as too narrow.", "With spin–orbit coupling a gap in r²SCAN+U is usually too narrow, so it needn't be nearer the real one than the gap without.", "r²SCAN+U can choose the wrong magnetic order, or give one to a crystal that really has none."], "caution": "Some of these results are doubtful; see the notes after them.", "values": {"neel_temperature_K": null, "mean_field_temperature_K": null, "curie_weiss_temperature_K": -9.8, "model_keeps_the_order": false, "magnon_bandwidth_meV": null, "mean_spins_with_what_they_induce_μB": {"Fe": 4.0}, "chief_couplings": [{"pair": "Fe–Fe", "distance_Å": 5.58, "neighbours": 2, "spins": "parallel", "J_meV": -0.06}, {"pair": "Fe–Fe", "distance_Å": 5.58, "neighbours": 4, "spins": "parallel", "J_meV": -0.01}, {"pair": "Fe–Fe", "distance_Å": 5.61, "neighbours": 2, "spins": "opposed", "J_meV": -0.09}, {"pair": "Fe–Fe", "distance_Å": 5.64, "neighbours": 2, "spins": "opposed", "J_meV": -0.06}, {"pair": "Fe–Fe", "distance_Å": 5.85, "neighbours": 2, "spins": "opposed", "J_meV": 0.08}, {"pair": "Fe–Fe", "distance_Å": 7.74, "neighbours": 2, "spins": "opposed", "J_meV": -1.12}]}, "structure": {"cell": {"a": 9.652, "b": 5.585, "c": 9.757, "beta": 105.85}, "sites": [["Bi", "8f", 0.1341, 0.2091, 0.6262], ["Fe", "4e", 0, 0.2471, 0.25], ["Ti", "4c", 0.25, 0.25, 0], ["O", "8f", 0.0844, 0.1857, 0.079], ["O", "8f", 0.1598, 0.0449, 0.8384], ["O", "8f", 0.1653, 0.4595, 0.3904]], "relaxed_in": "r²SCAN+U (U = 2.5 eV on Fe and 1.4 eV on Ti)", "starting_structure": "a calculated one from the Open Quantum Materials Database"}, "ground_state": {"method": "r²SCAN+U", "program": "dft", "energy_above_hull_meV_per_atom": 45, "magnetic_order": "antiferromagnetic"}, "notes_on_the_results": {"notes": ["They are fitted to E = −Σ J e·e over pairs of unit vectors, so a positive J favours parallel spins. There are 6 couplings, out to 7.7 Å, which take in those of longer bonds. The fit misses the energies by 0.01 meV per spin, where those energies span 2.5 meV per spin. One of the orders lies 0.14 meV per spin below the calculated order.", "All of one atom's couplings add up to: Fe +2.23 meV. In such a sum each counts as positive where it favours this order. In the model, parallel spins lie 2.4 meV per spin above this order, with the structure held.", "Cooled in UppASD, the model ends in another collinear order, 0.14 meV per spin below this order. That gain is 11.1% of the cooled state's energy. In that state the Fe–Fe pairs at 5.58 Å that are parallel in this order have a mean cosine of −0.33, and the Fe–Fe pairs at 5.85 Å that are opposed in this order have a mean cosine of +1.00.", "In a classical Monte Carlo (UppASD) the cooled state orders at 3.8 K, against 9.7 K in mean field. Since that state isn't the collinear order that was calculated, neither of its temperatures is given as a value.", "The remaining notes are on the crystal's structure and ground state.", "Another structure of this formula, one from the Materials Project in space group P1, lies 5 meV per atom below the crystal."]}, "run_times": {"this_property": ["r²SCAN+U single point, 2 runs (20 atoms, 32 k-points, spin-polarised): 27 to 30 s each on 4 vCPUs (Intel Xeon).", "r²SCAN+U single point, 13 runs (40 atoms, 16 k-points, spin-polarised): 7 to 40 s each on 16 vCPUs, summing to 5.0 min.", "UppASD, classical Heisenberg Monte Carlo temperature scan with the model's ground state (2 spins and 14 couplings per cell, supercells of some thousands of spins): 28 s on 16 vCPUs (AMD EPYC).", "Together these used 92 vCPU-minutes."]}}